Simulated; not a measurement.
{"formula": "WOCl4", "space_group": "I4", "property": "the optical frequencies, with the atoms that move in each", "method": {"name": "lattice dynamics at Γ, starting from the crystal as relaxed in HSE06+D3", "program": "our DFT code", "run_in": "HSE06+D3", "as_run": ["Our DFT code calculated the vibrations at Γ by perturbation theory in HSE06+D3, for the relaxed crystal. The force constants come from a coarser k-mesh than usual, and are corrected by the change that r²SCAN shows between the two."], "in_general": "The harmonic frequencies at the zone centre of the primitive cell are calculated in the ground state's own method and magnetic order, for a metal or an insulator. They leave out the longitudinal shift, anharmonicity and the rest of the zone, so they can't show that a crystal is stable. Against 15 or more crystals' measurements, r²SCAN's and HSE06's highest frequency was typically 2 or 3% off, more if soft. Our DFT code gives the force constants, or VASP the forces on displaced atoms, from which our own scripts take them. The scripts impose the crystal's symmetry and the acoustic sum rule, and find the modes."}, "notes": ["Our DFT code calculated the vibrations at Γ by perturbation theory in HSE06+D3, for the relaxed crystal. The force constants come from a coarser k-mesh than usual, and are corrected by the change that r²SCAN shows between the two."], "caution": "Some of these results are doubtful; see the notes after them.", "structure": {"cell": {"a": 8.411, "c": 3.92}, "sites": [["W", "2a", 0, 0, 0], ["O", "2a", 0, 0, 0.4368], ["Cl", "8c", 0.0677, 0.7403, 0.9198]], "relaxed_in": "HSE06+D3", "starting_structure": "a measured one from the Crystallography Open Database"}, "values": {"lowest_optical_vibration_at_Γ_in_cm⁻¹": 79, "highest_vibration_at_Γ_without_the_longitudinal_shift_in_cm⁻¹": 868}, "notes_on_the_results": {"notes": ["Optical vibrations at Γ in cm⁻¹, each with the element that has the largest share of its kinetic energy: 79 (100% Cl), 114 (100% Cl), 129 (×2, 90% Cl), 143 (×2, 87% Cl), 172 (60% Cl), 223 (100% Cl), 331 (100% Cl), 339 (×2, 77% O), 370 (×2, 76% Cl), 411 (99% Cl), 868 (94% O). In a polar crystal these are the transverse frequencies.", "Each element's frequency in cm⁻¹, if one of its atoms moved in every primitive cell, all in step, with the other atoms held, as a root mean square over sites and directions: W 214, O 554 and Cl 233. That leaves out the forces between an atom and its own copies, the nearest 3.9 Å away, so an atom that moved alone could be far faster. The root mean square of all the frequencies at Γ, with the three acoustic ones as zero, is 308 cm⁻¹."], "on_the_method": {"caveats": ["D3's coefficients change steeply with this crystal's size, which may have given it a false cell, energy, modulus or magnetic order."]}}, "run_times": {"this_calculation": ["Our DFT code, HSE06+D3 DFPT Γ-point phonons with their ground state (6 atoms, 81 k-points): 5.5 min on 16 vCPUs (AMD EPYC).", "Our DFT code, r²SCAN DFPT Γ-point phonons with their ground state, 2 runs (6 atoms): 21 s (81 k-points) and 79 s (160 k-points) on 16 vCPUs.", "Together these used 1.9 vCPU-hours."]}}